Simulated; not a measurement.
{"formula": "FeNiPt2", "space_group": "Cmmm", "property": "band gap", "method": {"name": "HSE06, without phonons or spin–orbit coupling", "program": "dft", "known_error": "In our tests HSE06 closed several narrow gaps, of up to 0.3 eV, and an optical one of 0.75 eV. A zero can also be false where the real crystal has a lower symmetry."}, "notes": ["The remaining notes are on the crystal's structure and ground state.", "r²SCAN puts the magnetic metals Cr, Fe and Co too low in energy beside many of their compounds, so one that has been made can seem unstable, most of all where that element is among its competing phases.", "r²SCAN can give a metal moments that are too large, or that the real one lacks, and can choose the wrong order."], "caution": "The crystal's structure or ground state is in some doubt; see the notes after the results.", "values": {"band_gap_eV": 0.0}, "structure": {"cell": {"a": 5.435, "b": 7.273, "c": 2.741}, "sites": [["Fe", "2a", 0, 0, 0], ["Ni", "2b", 0.5, 0, 0], ["Pt", "4f", 0.25, 0.25, 0.5]], "relaxed_in": "r²SCAN", "starting_structure": "a calculated one from the Alexandria database"}, "ground_state": {"method": "r²SCAN", "program": "dft", "energy_above_hull_meV_per_atom": 56, "band_gap_eV": 0.0, "band_gap_with_spin_orbit_eV": 0.0, "magnetic_order": "ferromagnetic"}, "notes_on_the_results": {"notes": ["Neither spin has a gap at the Fermi level in HSE06.", "The remaining notes are on the crystal's structure and ground state.", "The crystal lies 56 meV per atom above another structure of this formula, one from the Materials Project in space group P4/mmm."]}, "run_times": {"this_property": ["HSE06 single point with band energies (4 atoms, 250 k-points, bands at 10 k-points, spin-polarised): 25 s on 16 vCPUs (Intel Xeon).", "HSE06 single point (4 atoms, 250 k-points, spin-polarised): 16 s on 16 vCPUs (Intel Xeon).", "Together these used 11 vCPU-minutes."]}}